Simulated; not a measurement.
{"property": "core-level binding energies and their shifts (XPS)", "surface": "bare Mo(110)", "species": "EtI (iodoethane), after a reaction on the surface. It is split into C2H5 (bonded to the surface's Mo) and I (bonded to the surface's Mo). Within the adsorbate 1 I–C bond opened.", "structure_from": "r²SCAN+rVV10 in our DFT code relaxed it, after a search with a learned potential. That search was for the whole adsorbate and met this product on the way, so other products may lie lower, and the barrier to it wasn't calculated. In that functional it lies at -3.78 eV from the clean slab and the free adsorbate.", "series": ["Core levels of the products of the adsorption of ethyl compounds, EtX, on bare Mo(110), changing the head group X", "Core levels of the products of the adsorption of EtI on the close-packed faces of bare metals, changing the metal", "Core levels of the products of the adsorption of EtI on the metals, nitrides and oxides that meet in selective deposition, changing the surface"], "slab": "The slab was cut from the bulk crystal, with 4 atomic layers. The lowest 2 are held at the bulk's places. Here its cell has 64 Mo, 2 C, I and 5 H in all, on 1.12 nm², which makes 0.89 of the added species per nm².", "definition": "A binding energy is the energy that takes one electron out of that atom's core shell, with the other electrons relaxed and the nuclei held, as in the main line of an X-ray photoelectron spectrum (XPS). It counts from the Fermi level. For a shift from a gas, the clean face's work function is added. A shift is this line less the other, so that a positive one is a higher binding energy. Its initial-state part is the change in the depth of the shell's Kohn–Sham level without a hole, and its final-state part is the rest, which is negative where the hole is better screened. Satellites, multiplets and vibrations are left out.", "method": "Plane-wave PAW DFT in VASP 6.6.1, in r²SCAN, RPBE and PBEsol, all on that one structure, with a cutoff of 450 eV, real-space projectors, Gaussian smearing of 0.15 eV, a Γ-centred 3×3 mesh, and the Coulomb kernel cut off across the vacuum. The PAW files are Mo_sv, C, I and H. Each energy is the difference of two self-consistent total energies, with and without the hole (ΔSCF). The hole is spherical and has no spin, and the rest of the core is frozen. The runs have no spin. The electron goes to the Fermi level. Our own classical correction, for a charge and its mirror image with the calculated dipole, takes out the repulsion of the hole's periodic images. Charges are Bader's, from critic2, and count the hole's own. They're only a rough guide to a shift, since a hole makes its atom's basin swell, and the border between two atoms of one element moves easily. So a species' gain of Bader electrons overstates what the hole draws from the slab, most of all where its atom is bonded to the surface. A bond here is a distance within about 0.4 Å of the sum of two covalent radii.", "scale": "The calculation gives only differences, so each functional is made to match one measured line of each element, which no shift depends on: I 3d5/2 at 627.56 eV in HI gas (as given by Beach, 1985); C 1s at 290.84 eV in CH4 gas (as given by Wang and Chong, 2025); Mo 3d5/2 at 227.9 eV from the Fermi level in molybdenum (as given by the X-Ray Data Booklet).", "known_errors": "Our lab check was on faces of metals, clean and with atoms or small molecules. r²SCAN missed 19 measured shifts of the substrate's own top atoms by 0.07 eV on average, or 20% of their mean size (RPBE by 0.06 eV and PBEsol by 0.06 eV), and by 0.1 at most, and had the right sign in 15 of the 15 of 0.2 eV or more. It missed 34 binding energies by 0.20 eV on average, or 0.05% (RPBE by 0.26 eV and PBEsol by 0.27 eV), and by 0.7 at most. In a change of those from one species or surface to another it missed by 0.29 eV, or 23% of the changes' mean size. That met our own marks. It had no case like this one, with such a species on this sort of substrate, so these values' errors may be larger. On the molecules by which we chose the PAW files, r²SCAN's shifts differed on average from those of all-electron PySCF, whose whole core relaxes, by 0.05 eV for I (1%; 3 molecules; 0.32 eV in the final-state part alone), 0.05 eV for C (1%; 10 molecules; 0.03 eV in the final-state part alone) and 0.17 eV for Mo (3%; 4 molecules; 0.04 eV in the final-state part alone). In tests on Al, Cu or Ru, a line moved by 0.02 eV on average and 0.07 at most with the holes twice as far apart, at the same coverage (6 holes, in PBEsol); by 0.01 eV on average and 0.02 at most with a finer k-mesh (6 holes, in PBEsol); by 0.04 eV on average and 0.14 at most with a cutoff of 600 eV and exact projectors (6 holes, in r²SCAN). At the top of a tall species the holes' distance moved one by 0.11 eV. No thicker slab of a metal was tested. No shift of a surface species from a free molecule was checked against measurements, and such a one also has the error of the face's vacuum level. The lines are for this coverage, and include the field of the species in the other cells. In three PBEsol tests outside metals, a quarter of the coverage moved a line by 0.14 to 0.37 eV, or 14 to 27% of the species' change to the vacuum level. A line also depends on its structure: bonds 0.02 Å shorter moved one molecule's Hf 4f by 0.22 eV.", "substrate": {"about": "Its own lines are of a hole in a supercell of 64 atoms of the bulk crystal, at the slab's calculated lattice. The scales' crystals have lattices of their own, so even a pure metal's line can differ a little from the one that sets its scale.", "binding_energy_eV": {"Mo 3d5/2": {"r²SCAN": 227.9, "RPBE": 227.9, "PBEsol": 227.9}}, "clean_face's_work_function_eV": {"r²SCAN": 4.63, "RPBE": 4.45, "PBEsol": 4.74}, "work_function_with_the_species_in_r²SCAN_eV": 3.92}, "lines": [{"line": "I 3d5/2", "atom": "I1", "which_is": "I, bonded to 3 Mo of the surface", "atoms_like_it_with_itself": 1, "bond_lengths_ang": {"surface Mo": [2.85, 2.86, 2.86]}, "height_over_the_clean_face's_outermost_heavy_atom_ang": 2.3, "binding_energy_eV": {"r²SCAN": 620.16, "RPBE": 620.2, "PBEsol": 620.19}, "shifts": [{"from": "free EtI's I bonded to C", "eV": {"r²SCAN": -1.54, "RPBE": -1.7, "PBEsol": -1.46}, "initial-state_part_in_r²SCAN_eV": 1.6, "final-state_part_in_r²SCAN_eV": -3.14}], "in_r²SCAN": {"bader_charge_without_and_with_the_hole_e": [-0.47, -0.1], "species'_gain_of_bader_electrons_with_the_hole": 0.65, "correction_for_the_hole's_images_already_included_eV": -0.01}}, {"line": "C 1s", "atom": "C2", "which_is": "C in C2H5, bonded to 2 H and C, and to 3 Mo of the surface", "atoms_like_it_with_itself": 1, "bond_lengths_ang": {"H": [1.13, 1.13], "C": [1.52], "surface Mo": [2.33, 2.36, 2.44]}, "height_over_the_clean_face's_outermost_heavy_atom_ang": 1.8, "binding_energy_eV": {"r²SCAN": 284.67, "RPBE": 284.72, "PBEsol": 284.81}, "shifts": [{"from": "free EtI's C bonded to 2 H, C and I", "eV": {"r²SCAN": -2.34, "RPBE": -2.35, "PBEsol": -2.12}, "initial-state_part_in_r²SCAN_eV": 0.67, "final-state_part_in_r²SCAN_eV": -3.01}], "in_r²SCAN": {"bader_charge_without_and_with_the_hole_e": [-0.5, -1.21], "species'_gain_of_bader_electrons_with_the_hole": 0.66, "correction_for_the_hole's_images_already_included_eV": 0.0}}, {"line": "C 1s", "atom": "C3", "which_is": "C in C2H5, bonded to 3 H and C, and to Mo of the surface", "atoms_like_it_with_itself": 1, "bond_lengths_ang": {"H": [1.09, 1.09, 1.15], "C": [1.52], "surface Mo": [2.51]}, "height_over_the_clean_face's_outermost_heavy_atom_ang": 2.6, "binding_energy_eV": {"r²SCAN": 285.22, "RPBE": 285.2, "PBEsol": 285.19}, "shifts": [{"from": "free EtI's C bonded to 3 H and C", "eV": {"r²SCAN": -1.25, "RPBE": -1.38, "PBEsol": -1.17}, "initial-state_part_in_r²SCAN_eV": 1.67, "final-state_part_in_r²SCAN_eV": -2.92}], "in_r²SCAN": {"bader_charge_without_and_with_the_hole_e": [-0.07, -1.11], "species'_gain_of_bader_electrons_with_the_hole": 0.58, "correction_for_the_hole's_images_already_included_eV": -0.02}}, {"line": "Mo 3d5/2", "atom": "Mo4", "which_is": "surface Mo bonded to H and 10 Mo, and to 2 C of the species", "atoms_like_it_with_itself": 1, "bond_lengths_ang": {"H": [2.01], "Mo": "2.73 to 3.18", "species C": [2.36, 2.51]}, "height_over_the_clean_face's_outermost_heavy_atom_ang": 0.1, "binding_energy_eV": {"r²SCAN": 227.87, "RPBE": 227.85, "PBEsol": 227.86}, "shifts": [{"from": "the substrate's own line", "eV": {"r²SCAN": -0.03, "RPBE": -0.05, "PBEsol": -0.04}, "initial-state_part_in_r²SCAN_eV": 0.12, "final-state_part_in_r²SCAN_eV": -0.15}], "in_r²SCAN": {"bader_charge_without_and_with_the_hole_e": [0.21, -0.22], "correction_for_the_hole's_images_already_included_eV": 0.0}}, {"line": "Mo 3d5/2", "atom": "Mo5", "which_is": "surface Mo bonded to H and 10 Mo, and to C of the species", "atoms_like_it_with_itself": 2, "bond_lengths_ang": {"H": [2.15], "Mo": "2.65 to 3.16", "species C": [2.33]}, "height_over_the_clean_face's_outermost_heavy_atom_ang": 0.0, "binding_energy_eV": {"r²SCAN": 227.7, "RPBE": 227.69, "PBEsol": 227.69}, "shifts": [{"from": "the substrate's own line", "eV": {"r²SCAN": -0.2, "RPBE": -0.21, "PBEsol": -0.2}, "initial-state_part_in_r²SCAN_eV": -0.1, "final-state_part_in_r²SCAN_eV": -0.1}], "in_r²SCAN": {"bader_charge_without_and_with_the_hole_e": [0.15, -0.3], "range_of_the_like_atoms'_initial-state_shifts_from_this_one_eV": [0.0, 0.11], "correction_for_the_hole's_images_already_included_eV": 0.0}}, {"line": "Mo 3d5/2", "atom": "Mo6", "which_is": "surface Mo bonded to 10 Mo, and to I of the species", "atoms_like_it_with_itself": 3, "bond_lengths_ang": {"Mo": "2.67 to 3.16", "species I": [2.86]}, "height_over_the_clean_face's_outermost_heavy_atom_ang": 0.0, "binding_energy_eV": {"r²SCAN": 227.67, "RPBE": 227.66, "PBEsol": 227.67}, "shifts": [{"from": "the substrate's own line", "eV": {"r²SCAN": -0.23, "RPBE": -0.24, "PBEsol": -0.23}, "initial-state_part_in_r²SCAN_eV": -0.08, "final-state_part_in_r²SCAN_eV": -0.15}], "in_r²SCAN": {"bader_charge_without_and_with_the_hole_e": [0.05, -0.38], "correction_for_the_hole's_images_already_included_eV": 0.0}}], "agreement_of_the_functionals": {"shifts_whose_sign_they_agree_on": 5, "shifts_whose_sign_they_disagree_on": 0, "other_shifts_within_0.1_eV_of_zero_in_one_or_more": 1, "their_mean_span": "0.12 eV, or 13% of the shifts' mean size"}, "clean_face's_top_atoms'_binding_energies_in_r²SCAN_eV": ["Mo bonded to 10 Mo, 0.0 Å deep: 227.71", "Mo bonded to 14 Mo, 2.1 Å deep: 228.03"], "structure": {"about": "In Å, with z along the outward normal. The atoms with lines are numbered, and the rest of the species and the slab's nearest atoms follow.", "cell_ang": [[10.891, 0.0, 0.0], [-3.63, 10.268, 0.0], [0.0, 0.0, 20.0]], "atoms": ["I1 0.00 0.00 0.00", "C2 4.73 -3.34 -0.56", "C3 3.55 -3.81 0.28", "Mo4 3.24 -4.18 -2.19", "Mo5 5.99 -4.25 -2.30", "Mo6 -0.41 -1.65 -2.30", "H 3.79 -4.69 0.87", "H 2.59 -4.11 -0.28", "H 3.17 -3.01 0.91", "H 5.65 -3.88 -0.21", "H 4.95 -2.26 -0.28", "Mo 4.97 -1.62 -2.28", "Mo 5.01 -5.47 -4.43", "Mo 8.64 -4.20 -2.32", "Mo 6.84 -6.77 -2.32", "Mo 0.47 -0.34 -4.46", "Mo 6.83 -2.90 -4.44", "Mo -1.34 -2.93 -4.48", "Mo 0.47 -4.18 -2.34", "Mo 2.29 -1.61 -2.35", "Mo 4.11 -6.76 -2.33", "Mo 4.11 -2.91 -4.45", "Mo -3.15 -1.64 -2.34", "Mo 2.29 -5.48 -4.46", "Mo -1.41 0.99 -2.27", "Mo 1.41 0.94 -2.30", "Mo 7.75 -5.48 -4.46", "Mo 1.39 -2.92 -4.45", "Mo -2.24 -0.34 -4.43", "Mo 1.41 -6.75 -2.31"]}, "run_times": ["the ground state of a slab in VASP, in PBEsol and then RPBE and then r²SCAN (72 atoms): 1,727 s on 16 vCPUs (AMD EPYC).", "a core hole of a slab in VASP, in PBEsol and then RPBE and then r²SCAN, 6 runs (72 atoms): 2,086 to 3,899 s each on 16 vCPUs (AMD EPYC)."]}